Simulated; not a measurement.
{"formula": "Ga2AsP", "space_group": "R3m", "property": "Pockels effect", "method": {"name": "r²SCAN perturbation theory for χ⁽²⁾, the Raman tensors, the Born charges and the vibrations at Γ, in a clamped cell at 0 K and at low optical frequency", "program": "The DFT code, with our own scripts for combining those by Veithen, Gonze and Ghosez's formula", "known_error": "In our tests on three crystals whose gaps in r²SCAN are under 1.5 eV, CdSe's r was 0.9 times the measured one, GaAs's 1.4 times, and CuCl's had the wrong sign."}, "notes": ["r is in Voigt's notation, with x along a and z along c. Symmetry gives the entries that aren't listed, and all change sign in the inverted crystal.", "Each largest value is over all polarisations of the light and directions of the field. The field's sense, which isn't given, is the one that makes r positive, and its parts' signs follow that.", "A field E changes the refractive index n by −n³rE/2.", "The remaining notes are on the crystal's structure and ground state.", "The gap in r²SCAN is typically 20 to 30% too narrow, by our tests."], "caution": "The crystal's structure or ground state is in some doubt; see the notes after the results.", "structure": {"cell": {"a": 3.93, "c": 19.261}, "sites": [["Ga", "3a", 0, 0, 0], ["Ga", "3a", 0, 0, 0.4952], ["As", "3a", 0, 0, 0.6224], ["P", "3a", 0, 0, 0.1226]], "relaxed_in": "r²SCAN", "starting_structure": "a calculated one from the Materials Project"}, "values": {"largest_r_pm_per_V": 2.03, "largest_n3r_pm_per_V": 67.6, "largest_n3r_over_the_permittivity_along_the_field_pm_per_V": 5.47, "of_the_largest_r": {"light_polarised": "at θ = 71° from z and φ = −30° from x", "field": "at θ = 70° from z and φ = −30° from x", "electrons_part_pm_per_V": 2.82, "ions_part_pm_per_V": -0.79, "clamped_permittivity_along_the_field": 12.4, "vibrations_that_give_most": [{"frequency_cm-1": 342, "part_pm_per_V": -0.35, "kinetic_energy": "72% on P and 28% on Ga"}, {"frequency_cm-1": 273, "part_pm_per_V": -0.35, "kinetic_energy": "50% on Ga and 50% on As"}]}, "r_pm_per_V": {"r33": -2.02, "r22": 1.43, "r13": 1.03, "r51": 1.02}, "electrons_parts_pm_per_V": {"r33": -2.8, "r22": 1.99, "r13": 1.42, "r51": 1.42}, "ions_parts_pm_per_V": {"r33": 0.78, "r22": -0.56, "r13": -0.39, "r51": -0.4}, "refractive_indices_for_light_polarised": {"across c": 3.216, "along c": 3.212}}, "ground_state": {"method": "r²SCAN", "program": "dft", "energy_above_hull_meV_per_atom": 10, "magnetic_order": "none"}, "notes_on_the_results": {"notes": ["The electrons' response keeps r²SCAN's own gap, which is about 1.5 eV on its k-mesh, though a mesh can miss the band edges. The cell is clamped, as above its acoustic resonances, so the part that a piezoelectric strain adds is left out.", "The product n³r is largest for about the same light and field as r.", "The ratio of n³r to the clamped permittivity along the field is largest for about the same light and field as r.", "The remaining notes are on the crystal's structure and ground state.", "Another structure of this formula, one from Alexandria in space group I-42d, lies 6 meV per atom below the crystal."]}, "run_times": {"this_property": ["r²SCAN DFPT Raman tensors and χ⁽²⁾ with their ground state (4 atoms, 6×6×6 k-mesh, 16×16×16 k-mesh for the density and further k-points of its own for the field's response): 3.8 min on 16 vCPUs (AMD EPYC).", "r²SCAN DFPT Γ-point phonons, permittivity and Born charges with their ground state (4 atoms, 256 k-points, 864-point k-mesh for the density and further k-points of its own for the field's response): 1.8 min on 4 vCPUs (AMD EPYC).", "Together these used 67 vCPU-minutes."]}}